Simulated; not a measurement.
{"formula": "C18H7F5", "space_group": "C2/c", "property": "relaxed structure and formation energy", "method": {"name": "r²SCAN+rVV10", "program": "dft", "known_error": "On molecular and organic crystals with hydrogen in our tests, none with a Hubbard U, it put 14 formation energies 0.1 eV per atom below their measured enthalpies, and made volumes 5% too small, on average. Its competing phases and elements may have used any of our builds. Put on one zero, their energies agreed within 0.13 meV per atom in nine of ten, but about one magnetic run in fifty ended in another state."}, "notes": ["The hull is built from a list of measured and predicted phases of these elements, in the same method. Most of those were relaxed by a learned potential and then loosely by DFT, which in a few left the potential's cell as it was.", "The formation energy leaves out zero-point energy, which matters with so much hydrogen.", "The cohesive energy is relative to free atoms, and not to free molecules.", "An organic compound can lie far above the hull and still keep, since its bonds change only over high barriers.", "The groups are judged by their atoms' distances, and leave out bonds to metals.", "A label such as C1 counts that element's sites, in the structure's order.", "The formation energy is relative to graphite, H₂ molecules and F₂ molecules.", "Our list of phases has no other structure of this formula, so none was compared."], "caution": "Some of these results are doubtful; see the notes after them.", "structure": {"cell": {"a": 6.843, "b": 30.453, "c": 6.656, "beta": 102.69}, "sites": [["C", "4e", 0, 0.0022, 0.25], ["C", "4e", 0, 0.0421, 0.25], ["C", "4e", 0, 0.0881, 0.25], ["C", "4e", 0, 0.1803, 0.25], ["C", "4e", 0, 0.7856, 0.25], ["C", "4e", 0, 0.9563, 0.25], ["C", "8f", 0.111, 0.1143, 0.7864], ["C", "8f", 0.172, 0.0705, 0.8059], ["C", "8f", 0.1772, 0.1122, 0.3147], ["C", "8f", 0.178, 0.1576, 0.3144], ["C", "8f", 0.1878, 0.1949, 0.8155], ["C", "8f", 0.2368, 0.1505, 0.8308], ["H", "4e", 0, 0.7499, 0.25], ["H", "8f", 0.1055, 0.3571, 0.1144], ["H", "8f", 0.176, 0.441, 0.1427], ["H", "8f", 0.1873, 0.2825, 0.1403], ["F", "4e", 0, 0.224, 0.25], ["F", "8f", 0.1492, 0.4087, 0.6232], ["F", "8f", 0.1513, 0.3201, 0.6254]], "relaxed_in": "r²SCAN+rVV10", "before_relaxation": {"source": "a measured one from the Crystallography Open Database", "space_group": "C2/c", "cell": {"a": 7.089, "b": 30.518, "c": 6.812, "beta": 104.53}, "sites": [["C", "4e", 0, 0.0018, 0.25], ["C", "4e", 0, 0.0408, 0.25], ["C", "4e", 0, 0.0876, 0.25], ["C", "4e", 0, 0.1792, 0.25], ["C", "4e", 0, 0.7851, 0.25], ["C", "4e", 0, 0.9552, 0.25], ["C", "8f", 0.108, 0.1152, 0.7861], ["C", "8f", 0.1665, 0.0715, 0.8056], ["C", "8f", 0.1717, 0.1115, 0.31], ["C", "8f", 0.1727, 0.1567, 0.3099], ["C", "8f", 0.1817, 0.1957, 0.8115], ["C", "8f", 0.2308, 0.1514, 0.8275], ["H", "4e", 0, 0.7547, 0.25], ["H", "8f", 0.1368, 0.3547, 0.1284], ["H", "8f", 0.2057, 0.4384, 0.1517], ["H", "8f", 0.2141, 0.2849, 0.1527], ["F", "4e", 0, 0.223, 0.25], ["F", "8f", 0.1577, 0.4094, 0.6306], ["F", "8f", 0.1595, 0.3211, 0.6328]]}}, "values": {"formation_energy_eV_per_atom": -0.176, "energy_above_hull_meV_per_atom": 405, "cohesive_energy_eV_per_atom": 5.49, "band_gap_eV": 1.98, "gap_is_direct": true, "least_direct_gap_eV": 1.98, "density_g_per_cm3": 1.56, "volume_Å3_per_atom": 11.28, "magnetic_order": "none", "covalent_groups_of_non_metals_per_formula_unit": {"C18H7F5": 1}, "dimensions_of_bonding": 0, "is_polar": false, "nearest_neighbours_Å": {"C–H": 1.08, "C–C": 1.21, "C–F": 1.33}, "neighbours": {"C1 and C2": "2 C (1 at 1.21 and 1 at 1.40 Å) (180° apart)", "C3, C6 and C7": "3 C at 1.39 to 1.49 Å", "C4, C9 and C10": "1 F at 1.33 Å and 2 C at 1.38 to 1.40 Å", "C5, C8, C11 and C12": "1 H at 1.08 to 1.09 Å and 2 C at 1.39 to 1.41 Å (C–C–C 108 to 130°)", "H1, H2, H3 and H4": "1 C at 1.08 to 1.09 Å", "F1, F2 and F3": "1 C at 1.33 Å"}, "lowest_mixture_of_other_formulas": [{"formula": "C", "share_of_atoms": 0.583}, {"formula": "HF", "space_group": "Cmc2_1", "share_of_atoms": 0.333, "formation_energy_eV_per_atom": -1.678, "structure_is_from": "our own calculations"}, {"formula": "CH4", "space_group": "I-43m", "share_of_atoms": 0.083, "formation_energy_eV_per_atom": -0.258, "structure_is_from": "the Materials Project"}], "energy_above_that_mixture_meV_per_atom": 405}, "measured": ["Measured at 183 K: a = 7.089 Å, b = 30.518 Å, c = 6.812 Å and β = 104.53° (Koch et al., Organic letters, 2012; COD 1507185). The relaxed volume is 5.2% smaller. In the measured cell, the relaxed fractional coordinates put every atom but H within 0.08 Å of its measured place, and every H within 0.23 Å. A measured place of H is often rough, above all where it was found with X-rays, which hardly see H and put it too near the atom that it is bonded to."], "notes_on_the_results": {"notes": ["DFT reaches this structure both by itself and after a learned potential has taken the relaxation's first steps. No distortion of lower symmetry was looked for, except any that an order of spins or orbitals brings, so the crystal may be unstable against one.", "Its volume ends 5% smaller than in the measured structure from which it began. The calculation leaves out thermal and zero-point expansion.", "The strongest bonds, judged by their lengths, form separate C₁₈H₇F₅ groups, and the shortest contact between those is H–F at 2.38 Å. Between atoms other than H it is F–F at 2.92 Å.", "No moments survive from a start with parallel spins.", "The band gap is direct, at a point near k = (0.51, 0.7, −0.34). The valence bands are as high at the zone-boundary point k = (0.5, 0.5, −0.5), to within 0.01 eV. The conduction bands are as low at a point near k = (0.52, 0, −0.26), to within 0.01 eV. Here k is in the reciprocal axes of the conventional cell.", "In our tests on crystals of molecules, so narrow a gap in r²SCAN+rVV10 was typically 25 to 40% narrower than HSE06's, which may itself be too narrow."]}, "run_times": {"relaxation_and_ground_state": ["The learned potential PET-MAD, first guess at the structure, which DFT may not use (60 atoms): 31 s on 4 vCPUs (AMD EPYC).", "r²SCAN+rVV10 single point, 2 runs (60 atoms, 15 k-points, spin-polarised): 13 to 19 s each on 16 vCPUs.", "r²SCAN+rVV10 relaxation, 5 runs (60 atoms): from 8 s (15 k-points, 2 steps) to 65 s (15 k-points, 14 steps) on 16 vCPUs, summing to 2.5 min.", "r²SCAN+rVV10 single point with band energies, 2 runs (60 atoms, 15 k-points): 29 s (bands at 38 k-points) and 32 s (bands at 48 k-points) on 16 vCPUs (Intel Xeon).", "Together these used 68 vCPU-minutes."]}}